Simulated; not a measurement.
{"formula": "Rb3CeSm3S8", "space_group": "R-3m", "property": "relaxed structure and formation energy", "method": {"name": "r²SCAN+rVV10", "program": "our DFT code", "known_error": "On compounds with a large volume per atom in our tests, it missed measured formation enthalpies by 0.06 eV per atom and volumes by 1.7% on average. Its competing phases and elements may have used any of our builds. Put on one zero, their energies agreed within 0.13 meV per atom in nine of ten, but about one magnetic run in fifty ended in another state."}, "notes": ["A learned potential took the relaxation's first steps, and DFT finished it. No distortion of lower symmetry was looked for, except any that an order of spins or orbitals brings, so the crystal may be unstable against one.", "The hull is built from a list of measured and predicted phases of these elements, in the same method. Most of those were relaxed by a learned potential and then loosely by DFT, which in a few left the potential's cell as it was.", "A label such as S1 counts that element's sites, in the structure's order.", "The formation energy is relative to bcc Rb, fcc Ce, rhombohedral Sm and orthorhombic S₈.", "Our list of phases has no other structure of this formula, so none was compared.", "Sm is calculated as trivalent, with its 4f electrons held in the core, so their moment and levels are left out. Its PAW file is pslibrary's, regenerated with an added f projector that was set by agreement with VASP.", "Holding 4f in the core leaves false steps in formation energy from one lanthanide to the next. The energy above the hull mostly cancels these steps. r²SCAN leaves the 4f electron of trivalent Ce at the Fermi level, which can make an insulator a metal. A partly filled 4f shell has several states in r²SCAN, and a calculation can end in one that is up to 0.1 eV per atom above the lowest. A frozen 4f shell overstates the lanthanides' contraction. In our r²SCAN tests against measured cells, insulators' volumes were typically 2% too large with Pr or Nd and 1 to 2% too small with Dy to Tm, against 0.5% too large with Y, La or Lu. Sm's empty 4f level may really lie below the conduction band, and narrow the gap.", "The gap in r²SCAN+rVV10 is typically 20 to 30% too narrow, by our tests."], "caution": "Some of these results are doubtful; see the notes after them.", "values": {"formation_energy_eV_per_atom": -2.117, "energy_above_hull_meV_per_atom": 27, "band_gap_eV": 1.46, "gap_is_direct": true, "least_direct_gap_eV": 1.46, "density_g_per_cm3": 4.08, "volume_Å3_per_atom": 29.93, "magnetic_order_without_the_4f_moments_of_Sm": "none", "dimensions_of_bonding": 3, "is_polar": false, "nearest_neighbours_Å": {"Ce–S": 2.74, "Sm–S": 2.81, "Rb–S": 3.33}, "neighbours": {"Rb": "6 S (2 at 3.33 and 4 at 3.34 Å)", "Ce": "6 S at 2.74 Å [CeS₆ octahedron, angles 86 to 94°]", "Sm": "6 S at 2.81 Å [SmS₆ octahedron, angles 83 to 97°]", "S1": "3 Sm at 2.81 Å and 3 Rb at 3.33 Å", "S2": "1 Ce at 2.74 Å, 2 Sm at 2.81 Å and 2 Rb at 3.34 Å"}, "lowest_mixture_of_other_formulas": [{"formula": "RbSmS2", "space_group": "R-3m", "share_of_atoms": 0.765, "formation_energy_eV_per_atom": -2.156, "structure_is_from": "the Materials Project"}, {"formula": "Ce3S5", "space_group": "Pnma", "share_of_atoms": 0.132, "formation_energy_eV_per_atom": -2.321, "structure_is_by_analogy": true}, {"formula": "RbCe2S6", "space_group": "Immm", "share_of_atoms": 0.078, "formation_energy_eV_per_atom": -1.725, "structure_is_by_analogy": true}, {"formula": "Sm10S19", "space_group": "P4_2/n", "share_of_atoms": 0.025, "formation_energy_eV_per_atom": -2.143, "structure_is_from": "the Materials Project"}], "energy_above_that_mixture_meV_per_atom": 27}, "structure": {"cell": {"a": 8.202, "c": 23.118}, "sites": [["Rb", "9d", 0.5, 0, 0.5], ["Ce", "3a", 0, 0, 0], ["Sm", "9e", 0.5, 0, 0], ["S", "6c", 0, 0, 0.268], ["S", "18h", 0.1628, 0.8372, 0.0636]], "relaxed_in": "r²SCAN+rVV10", "before_relaxation": {"source": "a calculated one from the Alexandria database", "space_group": "R-3m", "cell": {"a": 8.276, "c": 23.423}, "sites": [["Rb", "9d", 0.5, 0, 0.5], ["Ce", "3a", 0, 0, 0], ["Sm", "9e", 0.5, 0, 0], ["S", "6c", 0, 0, 0.2687], ["S", "18h", 0.1627, 0.8373, 0.0625]]}}, "notes_on_the_results": {"notes": ["Through its 6 S, Ce shares edges with 6 Sm. Through its 6 S, Sm shares edges with 2 Ce and 4 Sm. That count leaves out Rb.", "The relaxed crystal is itself among the listed phases, one from Alexandria.", "No moments survive from a start with parallel spins.", "The band gap is direct, at Γ. The conduction bands are as low at the zone-boundary point k = (0, 0.5, 1), to within 0.01 eV. Here k is in the reciprocal axes of the conventional cell.", "Its Ce comes out tetravalent, with no moment, which is doubtful in a compound without N, O, F or Cl: in our tests Ce was trivalent in all 30 such compounds that had a gap and a measured structure, though most of their formulas ask for that. So the real crystal, if it exists, may have moments on Ce, and then a narrower gap or none, whatever the method's usual error."]}, "run_times": {"relaxation_and_ground_state": ["The learned potential PET-OMat, first guess at the structure, which DFT may not use (15 atoms): 8 s on 4 vCPUs (AMD EPYC).", "Our DFT code, r²SCAN+rVV10 single point, 2 runs (15 atoms): 22 s (108 k-points) and 45 s (25 k-points, spin-polarised) on 4 vCPUs (Intel Xeon).", "Our DFT code, r²SCAN+rVV10 relaxation (15 atoms, 25 k-points, 4 steps): 12 s on 16 vCPUs (Intel Xeon).", "Our DFT code, r²SCAN+rVV10 single point with band energies, 2 runs (15 atoms, 25 k-points): 15 s (bands at 20 k-points) and 16 s (bands at 35 k-points) on 16 vCPUs (Intel Xeon).", "Together these used 16 vCPU-minutes."]}}